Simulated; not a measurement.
{"formula": "CrNi14Zn", "space_group": "P4/mmm", "property": "magnetic ground state among collinear orders", "method": {"name": "r²SCAN", "program": "dft", "known_error": "On metals of V to Ni other than oxides and halides in our tests, it told rightly whether a magnet has a net moment or is an antiferromagnet in 82 of 96, made strong magnets' net moments 14% too large on average, and gave moments to 13 of 22 that have no magnetic order. Its competing phases and elements may have used any of our builds. Put on one zero, their energies agreed within 0.13 meV per atom in nine of ten, but about one magnetic run in fifty ended in another state."}, "notes": ["The moments are spins alone, and a site's is that within a sphere whose radius is about 0.4 of its atom's shortest bond.", "A label such as Ni1 counts that element's sites, in the structure's order.", "Moments that are too large can reverse the polarisation's sign, as they do in iron.", "r²SCAN puts the magnetic metals Cr, Fe and Co too low in energy beside many of their compounds, so one that has been made can seem unstable, most of all where that element is among its competing phases.", "In our tests r²SCAN made most magnetic metals' net moments too large, a few by over half. A weak moment can be several times too large, and even a large one may not be real."], "caution": "Some of these results are doubtful; see the notes after them.", "values": {"magnetic_order": "ferrimagnetic", "kind_of_order_is_decided_in_this_method": true, "net_moment_μB_per_formula_unit": 5.57, "magnetisation_T": 0.38, "site_moments_μB": {"Cr": -2.59, "Ni1": 0.98, "Ni2": 0.85, "Ni3": 0.75, "Ni4": 0.41, "Ni5": 0.63}, "spin_polarisation_at_fermi_level_percent": -67, "list_of_orders": [{"order": "the ground state's order (spins opposed in all of the Cr–Ni1 pairs at 3.51 Å, none of the Cr–Cr pairs at 4.96 Å and none of the Ni1–Ni1 pairs at 4.96 Å)", "energy_meV_per_magnetic_atom": -5.3}, {"order": "parallel spins", "energy_meV_per_magnetic_atom": 0}, {"order": "spins opposed in half of the Cr–Ni1 pairs at 3.51 Å, none of the Cr–Cr pairs at 4.96 Å and none of the Ni1–Ni1 pairs at 4.96 Å", "energy_meV_per_magnetic_atom": 7.6}]}, "structure": {"cell": {"a": 4.954, "c": 7.032}, "sites": [["Cr", "1a", 0, 0, 0], ["Ni", "1b", 0, 0, 0.5], ["Ni", "1d", 0.5, 0.5, 0.5], ["Ni", "2e", 0, 0.5, 0.5], ["Ni", "2f", 0, 0.5, 0], ["Ni", "8r", 0.2491, 0.2491, 0.2551], ["Zn", "1c", 0.5, 0.5, 0]], "relaxed_in": "r²SCAN", "starting_structure": "a calculated one from the Alexandria database"}, "ground_state": {"method": "r²SCAN", "program": "dft", "energy_above_hull_meV_per_atom": 20}, "notes_on_the_results": {"notes": ["By their coarse meshes of k-points, the list's energies can be several meV off.", "The polarisation is averaged over about 0.1 eV, and is negative since it favours the minority spin.", "Spins are parallel out to 2.49 Å, and opposed in all of the Cr–Ni5 pairs at 2.50 Å and in none of the Ni5–Ni5 pairs at 3.44 Å. That leaves out the Ni atoms with smaller moments.", "This is the lowest state found from 13 collinear starts. The list's distances and energies, per magnetic atom, are from rougher runs with fewer k-points, on the structure relaxed from parallel spins. With the two compared states relaxed and with the full k-points, this state lies 5.5 meV per magnetic atom below parallel spins. The list leaves out further states, from +38 up. The atoms that count as magnetic here are all of the Cr and 6/7 of the Ni."]}}